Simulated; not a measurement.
{"subject": "Diffusion of one Rh adatom on bare InAs(110)", "series": ["Adatoms on bare InAs(110), in which the adatom changes", "Rh adatoms on bare faces of compounds and semiconductors, in which the substrate changes"], "substrate": "The cell has In₃₀As₃₀ and one adatom, in 12.90 × 12.16 Å at 90°, and is 24.6 Å high. The slab was cut from the bulk crystal, with 5 atomic layers and a bare, relaxed back. The lowest 2 are held. Its lattice constants are r²SCAN+rVV10's. The clean slab was relaxed in each semilocal method, also from one random shake, which found nothing lower by over 0.02 eV.", "method": {"r²SCAN+rVV10": "Plane-wave PAW in the DFT code, with a cutoff of 450 eV (the middle of a smooth one), 2 × 2 k-points shifted off Γ, Gaussian smearing of 0.01 eV extrapolated to zero, and a dipole correction. Spin is collinear, with a free moment. Each site and saddle is converged to 0.03 eV/Å on DFT's own forces, and each saddle's DFT curvature along its path is negative or nearly zero, unless a doubt says otherwise. Forces had an SCF tolerance of 1e-6 eV an atom, which is looser than the default. Each energy had the default, and the program's search for lower electronic states.", "rev-vdW-DF2": "Converged in the same way in the same cell, with a cutoff of 420 eV. Its points began at r²SCAN+rVV10's, and it had no search of its own for other sites or paths.", "PBEsol": "Converged in the same way in the same cell, with a cutoff of 420 eV. Its points began at r²SCAN+rVV10's, and it had no search of its own for other sites or paths.", "HSE06+D3(BJ)": "Single points on r²SCAN+rVV10's structures, at 420 eV, with the search for lower electronic states. D3 has its published weights, under which its coefficients can jump along a path, so the barriers are HSE06's without it. Only each route's highest saddle was repeated.", "search": "The learned potential PET-MAD-S v1.6.0, corrected to this case's 41 r²SCAN+rVV10 points, proposed the structures. From 16 unlike places it found 2 sites and traced 5 paths between sites. Exchange with the surface's atoms isn't covered. Every energy here is DFT's, but which sites a saddle joins, and the stability of each point in other directions, rest on that corrected potential. Further rounds let routes stop at minima beneath the surface that lie above the lowest site, but DFT converged no lower route, so the sites and routes are the earlier rounds'.", "left_out": "The energies have no zero-point or thermal part, and no spin–orbit coupling. The cell is neutral, and the surface has no defects but those named."}, "known_errors": ["Against 87 measured barriers on flat faces, mostly of metals, r²SCAN+rVV10's median error is 26% (0.08 eV), more often too high than too low, which misses our mark of 20%. Between cases that share an adatom or a substrate and differ by over 0.1 eV, it has the right order in 169 of 186 pairs, with a mean error of 47% of the mean difference. The measurements have errors too, and those of different laboratories sometimes differ severalfold. Only 9 of them aren't on metals (Ge(001), Si(001), TiO2(110), graphene), and there the median error is 31% (0.09 eV), or 26% in PBEsol.", "Against 26 measured adsorption energies of metal atoms, nearly all on metals, r²SCAN+rVV10's median error is 26% (0.53 eV; always guessing the measured median gives 15%), and it binds too strongly in 21. That misses our mark of 10%.", "A harder search from other starts, begun on another potential, was made for 19 random cases of this sort (4 slower ones, on the less symmetric faces above all, had not ended, and may do worse). It changed 1 of 18 barriers by over 0.03 eV (+0.12 eV), and 3 more had a value in only one of the searches. Rearranged structures are only met by chance, and it met one over 0.1 eV below the usual search's lowest in 4 of those cases. In one its lowest site was 0.1 eV (3%) lower.", "Thicker or wider slabs of this sort weren't tried with an adatom."], "meanings": "An adsorption energy is from the clean slab and the free atom, and is negative where the atom binds. A barrier for hopping is the highest saddle on the lowest route that was found from the adatom's lowest site to a copy of it, less that site's energy. A structure counts as rearranged, and not as a site, if an atom of the slab has left its place, or if the adatom lies over 2 Å below where it would touch the slab from above (by covalent radii).", "doubts": ["Some of these results are doubtful; see the notes after them."], "energies_eV": {"barrier for hopping, in the easiest direction": {"r²SCAN+rVV10": 0.583, "rev-vdW-DF2": 0.591, "PBEsol": 0.672, "HSE06": 0.497}, "barrier for hopping, in any other direction": {"r²SCAN+rVV10": 1.545, "rev-vdW-DF2": 1.541, "PBEsol": 1.851, "HSE06": 1.204}, "adsorption energy": {"r²SCAN+rVV10": -4.136, "rev-vdW-DF2": -4.545, "PBEsol": -5.165, "HSE06+D3(BJ)": -3.755}, "adsorption energy in the rearranged structure": {"r²SCAN+rVV10": -4.413}}, "agreement_between_methods": ["The barrier for hopping spans 0.175 eV among these 4 methods, or 30% of their mean size.", "The adsorption energy spans 1.410 eV among these 4 methods, or 32% of their mean size.", "They agree on the sign of each energy that more than one of them gives."], "rates_per_second": {"about": "At 25, 100, 250 and 400 °C, for crossing one copy of that saddle from the site that its barrier counts from, by transition-state theory with no tunnelling or recrossing. Every method takes r²SCAN+rVV10's prefactors, which treat the adatom alone, on a held slab, as a quantum harmonic oscillator. The prefactors haven't been checked against measurements, and an error of 0.1 eV in a barrier changes a rate 49-fold at 25 °C and 5.6-fold at 400 °C.", "hopping, in the easiest direction": {"prefactor": "1.9e12, 1.9e12, 1.9e12, 1.9e12 (from vibrations of 2.6, 3.6 and 4.1 THz at the site, and 4.2 and 4.8 THz across the saddle)", "r²SCAN+rVV10": "2.6e2, 2.5e4, 4.6e6, 8.1e7", "rev-vdW-DF2": "1.9e2, 2.0e4, 3.8e6, 7.1e7", "PBEsol": "8.2e0, 1.6e3, 6.3e5, 1.8e7", "HSE06": "7.5e3, 3.7e5, 3.1e7, 3.6e8", "fastest_over_slowest": "9.1e2, 2.3e2, 49, 20"}, "hopping, in any other direction": {"prefactor": "1.6e12, 1.6e12, 1.6e12, 1.6e12 (from vibrations of 2.6, 3.6 and 4.1 THz at the site, and 4.7 and 5.1 THz across the saddle)", "r²SCAN+rVV10": "1.2e-14, 2.1e-9, 2.1e-3, 4.3e0", "rev-vdW-DF2": "1.4e-14, 2.4e-9, 2.3e-3, 4.6e0", "PBEsol": "8.1e-20, 1.6e-13, 2.3e-6, 2.2e-2", "HSE06": "7.0e-9, 8.7e-5, 4.0e0, 1.5e3", "fastest_over_slowest": "8.6e10, 5.5e8, 1.7e6, 7.0e4"}}, "routes_in_r²SCAN+rVV10": {"barrier for hopping, in the easiest direction": "The route runs along the [1-10] chains. On the corrected potential the route has 2 moves, of 0.6 and 3.7 Å, and advances by (4.3, 0.0) Å.", "barrier for hopping, in any other direction": "The route runs across the [1-10] chains. On the corrected potential the route has 2 moves, of 3.7 and 3.8 Å, and advances by (0.0, -6.1) Å."}, "sites_and_saddles_in_r²SCAN+rVV10": {"lowest site": {"nearest_neighbours_A": "1 In at 2.59, 1 As at 2.60, 1 As at 2.65, 1 As at 2.77, 1 In at 2.78, 1 In at 2.79", "height_over_the_clean_slab's_outermost_atom_A": -0.63, "most_displaced_atom_of_the_slab": "In, by 0.55 Å", "adatom's_Bader_charge_e": -0.25, "adatom's_Hirshfeld_moment_muB": 0.59, "cell's_moment_muB": 1.0, "highest_filled_and_lowest_empty_level_at_the_sampled_k_points_from_the_vacuum_eV": {"r²SCAN+rVV10": [-4.8, -4.16], "HSE06+D3(BJ)": [-4.95, -3.76]}, "atoms_around_the_adatom_A": "Rh 0.00 0.00 0.00; In -2.19 1.37 0.21; As -1.79 -0.32 -1.86; As 0.20 2.57 0.61; As 0.24 -2.70 0.53; In 0.37 -1.88 -2.02; In 2.43 1.37 -0.07; As 2.54 -0.39 -1.98"}, "saddle of the hop in the easiest direction": {"energy_over_the_lowest_site_eV": 0.583, "nearest_neighbours_A": "1 As at 2.38, 1 As at 2.46, 1 In at 2.58, 1 In at 2.73", "height_over_the_clean_slab's_outermost_atom_A": -0.49, "most_displaced_atom_of_the_slab": "In, by 0.29 Å", "adatom's_Bader_charge_e": -0.29, "adatom's_Hirshfeld_moment_muB": 0.62, "cell's_moment_muB": 1.0, "highest_filled_and_lowest_empty_level_at_the_sampled_k_points_from_the_vacuum_eV": {"r²SCAN+rVV10": [-4.85, -4.38], "HSE06+D3(BJ)": [-5.15, -3.88]}, "adatom's_rough_share_of_the_motion_along_the_path": 0.76, "atoms_around_the_adatom_A": "Rh 0.00 0.00 0.00; As -1.33 0.42 -1.92; As 0.82 -2.26 0.52; In 1.07 -1.14 -2.06; In -1.37 2.36 -0.01; In 2.88 2.31 -0.22; As 3.13 0.46 -2.03; In -1.31 -3.61 -0.19; As 0.83 3.73 0.53; In -3.45 -1.12 -1.83"}, "saddle of the hop in another direction": {"energy_over_the_lowest_site_eV": 1.545, "nearest_neighbours_A": "1 As at 2.29, 1 In at 2.50", "height_over_the_clean_slab's_outermost_atom_A": 1.46, "most_displaced_atom_of_the_slab": "As, by 0.55 Å", "adatom's_Bader_charge_e": -0.18, "adatom's_Hirshfeld_moment_muB": 0.92, "cell's_moment_muB": 1.0, "highest_filled_and_lowest_empty_level_at_the_sampled_k_points_from_the_vacuum_eV": {"r²SCAN+rVV10": [-4.91, -4.06], "HSE06+D3(BJ)": [-5.17, -3.4]}, "adatom's_rough_share_of_the_motion_along_the_path": 0.87, "atoms_around_the_adatom_A": "Rh 0.00 0.00 0.00; As 1.41 1.27 -1.28; In -1.23 -0.75 -2.05; As -3.22 0.84 -1.45; In 3.28 -0.39 -2.10; In 1.08 2.11 -3.79"}, "rearranged structure": {"energy_over_the_lowest_site_eV": -0.277, "place": "beneath the surface", "nearest_neighbours_A": "1 As at 2.37, 1 In at 2.60, 1 As at 2.72, 1 In at 2.74, 1 In at 2.85, 1 In at 2.90", "height_over_the_clean_slab's_outermost_atom_A": -2.45, "most_displaced_atom_of_the_slab": "In, by 0.33 Å", "adatom's_Bader_charge_e": -0.44, "adatom's_Hirshfeld_moment_muB": 0.52, "cell's_moment_muB": 1.0, "highest_filled_and_lowest_empty_level_at_the_sampled_k_points_from_the_vacuum_eV": {"r²SCAN+rVV10": [-5.08, -4.34]}, "atoms_around_the_adatom_A": "Rh 0.00 0.00 0.00; As 0.29 0.92 -2.17; In 0.15 2.57 0.40; As 0.13 0.92 2.56; In -2.12 -0.16 1.73; In 2.31 -0.21 1.66; In -1.93 -0.62 -2.07; As -1.95 -2.20 0.08; In 2.42 -0.65 -2.08; As 2.38 -2.24 0.04; In 0.20 -3.73 0.16"}}, "clean_surface": {"band_edges_on_a_Γ_centred_2x2_mesh_from_the_vacuum_eV": {"r²SCAN+rVV10": [-5.1, -4.14], "HSE06+D3(BJ)": [-5.23, -3.97]}, "the_same_at_the_k_points_of_the_adatom's_runs,_which_can_miss_the_edges": {"r²SCAN+rVV10": [-5.4, -3.71], "HSE06+D3(BJ)": [-5.54, -3.54]}}, "free_atom": {"moment_muB": {"r²SCAN+rVV10": 3.0, "rev-vdW-DF2": 3.0, "PBEsol": 3.0, "HSE06+D3(BJ)": 3.0}}, "notes_on_the_results": {"doubts": ["The search met a structure in which the atom has gone beneath the surface, or displaced or reacted with its atoms, and which is 0.28 eV lower in r²SCAN+rVV10. So any barriers are those of a metastable adatom, and the barrier to that structure, which wasn't calculated, may be lower.", "At the lowest site the atom lies within the top layers, with six or more of their atoms around it, so it is no ordinary adatom."]}, "run_times": ["r²SCAN+rVV10 relaxation of a clean slab (60 atoms): 108 s on 16 vCPUs (AMD EPYC).", "search for sites and paths on the learned potential PET-MAD-S v1.6.0 (61 atoms): 276 s on 8 vCPUs (Intel Xeon).", "r²SCAN+rVV10 single points that steer the search in the DFT code, 9 runs (61 atoms): 170 to 473 s each on 16 vCPUs (AMD EPYC, Intel Xeon, Intel Xeon 6975P-C).", "search for sites and paths on the learned potential PET-MAD-S v1.6.0, corrected to the DFT points so far, 6 runs (61 atoms): 214 to 567 s each on 8 vCPUs (AMD EPYC, Intel Xeon).", "r²SCAN+rVV10 points that settle a minimum, and its search for lower states, in the DFT code, 4 runs (61 atoms): 331 to 804 s each on 16 vCPUs (AMD EPYC, Intel Xeon).", "r²SCAN+rVV10 points that settle a saddle, and its search for lower states, in the DFT code, 2 runs (61 atoms): 716 to 953 s each on 16 vCPUs (Intel Xeon, Intel Xeon 6975P-C).", "r²SCAN+rVV10 single point of a clean slab, with the search for lower states, in the DFT code (60 atoms): 151 s on 16 vCPUs (AMD EPYC).", "r²SCAN+rVV10 states of a free atom in the DFT code (1 atoms): 35 s on 8 vCPUs (AMD EPYC).", "r²SCAN+rVV10 single point of a clean slab, for its band edges, in the DFT code (60 atoms): 16 s on one H200.", "r²SCAN+rVV10 single points for the adatom's vibrations in the DFT code, 3 runs (61 atoms): 301 to 834 s each on 16 vCPUs (AMD EPYC, Intel Xeon Platinum 8488C).", "rev-vdW-DF2 relaxation of a clean slab, 2 runs (60 atoms): 60 to 90 s each on 16 vCPUs (AMD EPYC).", "rev-vdW-DF2 single point of a clean slab, with the search for lower states, in the DFT code (60 atoms): 99 s on 16 vCPUs (AMD EPYC).", "rev-vdW-DF2 states of a free atom in the DFT code (1 atoms): 26 s on 8 vCPUs (AMD EPYC).", "rev-vdW-DF2 points that settle a minimum, and its search for lower states, in the DFT code (61 atoms): 368 s on 16 vCPUs (AMD EPYC).", "rev-vdW-DF2 points that settle a saddle, and its search for lower states, in the DFT code, 2 runs (61 atoms): 300 to 442 s each on 16 vCPUs (AMD EPYC, Intel Xeon).", "PBEsol relaxation of a clean slab, 2 runs (60 atoms): 11 to 75 s each on 16 vCPUs (AMD EPYC).", "PBEsol single point of a clean slab, with the search for lower states, in the DFT code (60 atoms): 97 s on 16 vCPUs (AMD EPYC).", "PBEsol states of a free atom in the DFT code (1 atoms): 15 s on 8 vCPUs (AMD EPYC).", "PBEsol points that settle a minimum, and its search for lower states, in the DFT code (61 atoms): 263 s on 16 vCPUs (AMD EPYC).", "PBEsol points that settle a saddle, and its search for lower states, in the DFT code, 2 runs (61 atoms): 411 to 802 s each on 16 vCPUs (AMD EPYC 9755, Intel Xeon).", "HSE06+D3(BJ) single point of a clean slab, with the search for lower states, in the DFT code (60 atoms): 39 s on one H200.", "HSE06+D3(BJ) states of a free atom in the DFT code (1 atoms): 34 s on 8 vCPUs (AMD EPYC).", "HSE06+D3(BJ) single point of a clean slab, for its band edges, in the DFT code (60 atoms): 11 s on one H200.", "HSE06+D3(BJ) single points, with the search for lower states, in the DFT code (61 atoms): 5,837 s on 32 vCPUs (AMD EPYC 9755)."]}